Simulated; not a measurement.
{"formula": "Au2Sn", "space_group": "I4/mmm", "property": "electric field gradients and quadrupole couplings", "method": {"name": "r²SCAN", "program": "dft", "known_error": "These runs use's own PAW data, which differ from the ground state's."}, "notes": ["The gradients are for atoms at rest. Vzz is the tensor's principal value of largest size. A coupling is the size of eQVzz/h, for the isotope's tabulated quadrupole moment Q (Stone, IAEA, INDC(NDS)-0833, 2021).", "Spin–orbit coupling is left out, which can move the gradients at and beside Au and Sn. In our tests it moved some heavy elements' by next to nothing, and Bi's in Bi₂Se₃ by over half."], "caution": "Some of these results are doubtful; see the notes after them.", "values": {"sites": {"Au": {"Vzz_1e21_V_per_m2": -16.4, "asymmetry": 0.0, "Vzz_axis": "along c (along its bonds to Au and Sn)", "isotope": "197Au", "quadrupole_coupling_size_MHz": 217, "highest_NQR_line_MHz": 108}, "Sn": {"Vzz_1e21_V_per_m2": -19.8, "asymmetry": 0.0}}}, "structure": {"cell": {"a": 3.805, "c": 8.333}, "sites": [["Au", "4e", 0, 0, 0.3325], ["Sn", "2a", 0, 0, 0]], "relaxed_in": "r²SCAN", "starting_structure": "a calculated one from the Alexandria database"}, "ground_state": {"method": "r²SCAN", "program": "dft", "energy_above_hull_meV_per_atom": 46, "magnetic_order": "none"}, "notes_on_the_results": {"notes": ["By Löwdin's projections in the DFT code, Au's d orbitals hold 9.70 electrons, and dxy + dx²−y² − (dxz + dyz)/2 − dz² is +0.04, with z along the axis of Vzz. These counts move charge from anions to cations, so they compare only between sites with like neighbours, and to about 0.03 electron. A positive imbalance makes Vzz more positive, but uneven p orbitals, which aren't counted, often outweigh it.", "The gradient at Au is less sure than the known error says. Those of linear gold(I) were 11 to 38% too small, and those of square-planar gold(III) up to 1.9 mm/s off, most of all where the measured one is near zero.", "At Sn, a coarser mesh of k-points may change the gradient by up to a quarter, or by 0.04 × 10²¹ V/m² where it is small.", "The remaining notes are on the crystal's structure and ground state.", "Another structure of this formula, one from Alexandria in space group Pnma, lies 26 meV per atom below the crystal."]}, "run_times": {"this_property": ["r²SCAN single point with electric field gradients (3 atoms, 16,200 k-points): 3.9 min on 4 vCPUs (Intel Xeon).", "r²SCAN single point with electric field gradients on a coarser k-mesh as a check (3 atoms, 6,912 k-points): 37 s on 4 vCPUs (Intel Xeon).", "r²SCAN single point (3 atoms, 3,888 k-points): 18 s on 4 vCPUs (AMD EPYC).", "Together these used 19 vCPU-minutes."]}}